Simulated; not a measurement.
{"formula": "Zr2Co6C", "space_group": "Fm-3m", "property": "plasma frequency and Fermi velocity", "method": {"name": "r²SCAN", "program": "The DFT code and BoltzTraP2 26.3.1", "known_error": "In our tests on 28 metals, its plasma frequencies missed the measured ones by 13% in the median and were mostly too high, most of all in the magnets Fe and FeSn, at 1.7 and 2.6 times the measured."}, "notes": ["BoltzTraP2 interpolated the bands from 73 irreducible k-points. The sums over the Fermi surface are at 300 K, without spin–orbit coupling. The plasma frequency is Drude's, unscreened. All electrons are taken to have one mean free path λ, which isn't calculated. Correlations that make electrons heavier are left out.", "These are the figures of the magnetic order that is given, and can change much with that order.", "The remaining notes are on the crystal's structure and ground state.", "r²SCAN puts the magnetic metals Cr, Fe and Co too low in energy beside many of their compounds, so one that has been made can seem unstable, most of all where that element is among its competing phases.", "r²SCAN can give a metal moments that are too large, or that the real one lacks, and can choose the wrong order."], "structure": {"cell": {"a": 7.478}, "sites": [["Zr", "8c", 0.25, 0.25, 0.25], ["Co", "24e", 0.2541, 0, 0], ["C", "4a", 0, 0, 0]], "relaxed_in": "r²SCAN", "starting_structure": "a calculated one, made by putting other elements into a structure from the Materials Project or the Crystallography Open Database and relaxing it with the learned potential PET-OMat"}, "values": {"plasma_frequency_eV": 2.4, "rms_fermi_velocity_1e5_m_per_s": 2.96, "resistivity_times_mean_free_path_1e-16_ohm_m2": 26.9, "spin_polarisation_of_current_percent": -74}, "ground_state": {"method": "r²SCAN", "program": "dft", "energy_above_hull_meV_per_atom": 175, "magnetic_order": "ferromagnetic"}, "notes_on_the_results": {"notes": ["The mean plasma frequency is 0.86 eV for the majority spin and 2.24 eV for the minority spin, which add in squares. In these sums the two spins have 0.03 and 0.26 states per eV and atom, with root-mean-square velocities of 3.36 and 2.91 × 10⁵ m/s. With one relaxation time, the current's spin polarisation is 74%, in favour of the minority spin."]}, "run_times": {"this_property": ["r²SCAN single point with band energies (9 atoms, 1,024 k-points, bands at 35 k-points, spin-polarised): 19 s on 4 vCPUs (AMD EPYC).", "r²SCAN single point with band energies, 2 runs (9 atoms, 1,024 k-points, spin-polarised): 11 s (bands at 73 k-points) and 21 s (bands at 320 k-points) on 16 vCPUs (AMD EPYC).", "BoltzTraP2, band interpolation and Boltzmann transport, 2 runs (9 atoms, 14 bands): 12 s (35 irreducible k-points) and 13 s (73 irreducible k-points) on 4 vCPUs (Intel Xeon).", "Together these used 11 vCPU-minutes."]}}